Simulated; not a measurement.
{"formula": "Ba2PtHfO6", "space_group": "Fm-3m", "property": "orbital make-up of the electronic states", "method": {"name": "r²SCAN, with Löwdin's projections of the states", "program": "our DFT code", "known_error": "In our tests on 61 crystals, our DFT code and VASP agreed within 0.05 eV on a centre and 1 point on a share nine times in ten, but another choice of orbitals often changes a share by 10 to 60% of itself, and typically moves a centre by 0.1 eV, or by 0.3 for an early metal's d and 0.7 for a metal's p."}, "notes": ["Our DFT code projects the states on free atoms' orbitals, made orthogonal by Löwdin's method, and our own script averages over energy, so counts and shares are approximate.", "A shell's centre is the mean energy of the middle 80% of its filled states, over all its element's atoms, and its marks are the means around their 10% and 90% points. Its count includes its share of the bonds, so a formally empty shell has one too.", "What a shell has below the lowest energy that is counted, as in the 2s bands of N, O and F, is left out, so its count can be short.", "Energies are from the valence-band top, and states are counted down to −12 eV, or −17 for Ba 5p. A shell may have gaps between its marks, so its centre is a mean and needn't be a level. Weight in a distant band can pull a mark far out, and the centre too.", "The shares of the highest filled and the lowest empty state are means over any states that are degenerate with them. Those within 0.3 eV can differ, since a flatter band nearby can outweigh that state.", "The rest of the states lies in shells that aren't named, such as most elements' outer s, or in no orbital, as between the atoms. Most metals' empty p shells aren't projected on, so their neighbours' counts and shares take in part of that weight.", "The empty d shell of Ba is projected on for the shares, and not for the counts.", "The d shell of Ba is wide enough to take in part of the neighbours' states, so its weight in the filled states can be too high.", "These states are calculated without spin–orbit coupling, which would split Ba 5p, Hf 5d and Pt 5d.", "The remaining notes are on the crystal's structure and ground state.", "In our tests on compounds of Rh, Ir, Pd, Pt or Au with oxygen or a halogen, the gap in r²SCAN was typically 30 to 50% narrower than HSE06's, which may itself be too wide.", "With spin–orbit coupling a gap in r²SCAN is usually too narrow, so it needn't be nearer the real one than the gap without."], "values": {"filled_shells": {"Ba 5p": {"electrons_per_atom": 5.9, "centre_eV": -11.07, "lower_mark_eV": -11.4, "upper_mark_eV": -9.6}, "Pt 5d": {"electrons_per_atom": 7.6, "centre_eV": -3.85, "lower_mark_eV": -6.3, "upper_mark_eV": -0.3}, "Hf 5d": {"electrons_per_atom": 1.9, "centre_eV": -3.83, "lower_mark_eV": -7.4, "upper_mark_eV": -1.8}, "O 2p": {"electrons_per_atom": 5.1, "centre_eV": -2.89, "lower_mark_eV": -5.8, "upper_mark_eV": -0.9}}, "shares_within_0.3_eV_of_the_valence_band_top_percent": {"O 2p": 57, "Pt 5d": 38, "Ba 5d": 3, "the rest": 2}, "shares_within_0.3_eV_of_the_conduction_band_bottom_percent": {"Pt 5d": 49, "O 2p": 27, "Hf 5d": 9, "the rest": 14}, "shares_of_the_highest_filled_state_percent": {"O 2p": 58, "Pt 5d": 38, "Ba 5d": 2, "the rest": 1}, "shares_of_the_lowest_empty_state_percent": {"Pt 5d": 50, "O 2p": 22, "Hf 5d": 15, "the rest": 12}}, "structure": {"cell": {"a": 8.187}, "sites": [["Ba", "8c", 0.25, 0.25, 0.25], ["Pt", "4a", 0, 0, 0], ["Hf", "4b", 0.5, 0.5, 0.5], ["O", "24e", 0.2474, 0, 0]], "relaxed_in": "r²SCAN", "starting_structure": "a calculated one from the Alexandria database"}, "ground_state": {"method": "r²SCAN", "program": "our DFT code", "energy_above_hull_meV_per_atom": 0, "magnetic_order": "none"}, "notes_on_the_results": {"notes": ["The highest energy at which Ba 5p holds most of the states is −10.72 eV, and the next band begins 3.95 eV above that."]}, "run_times": {"this_property": ["Our DFT code, r²SCAN single point with density of states, 2 runs (10 atoms, 6×6×6 k-mesh, 12×12×12 k-mesh for the density of states): 7 s each on 16 vCPUs (AMD EPYC).", "Of these, the runs added for the analysis of the shells (methods run: r²SCAN) used 1.9 vCPU-minutes.", "Of these, the runs added for the analysis of the band edges (methods run: r²SCAN) used 1.9 vCPU-minutes.", "A calculation may also rest on runs that weren't added for it."]}}